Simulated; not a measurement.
{"formula": "Y6CoAs2", "space_group": "Imm2", "property": "relaxed structure and formation energy", "method": {"name": "r²SCAN", "program": "dft", "known_error": "On magnetic metals in our tests, it missed measured formation enthalpies by 0.08 eV per atom and volumes by 2% on average. Its competing phases and elements may have used any of our builds. Put on one zero, their energies agreed within 0.13 meV per atom in nine of ten, but about one magnetic run in fifty ended in another state."}, "notes": ["A learned potential took the relaxation's first steps, and DFT finished it. No distortion of lower symmetry was looked for, except any that an order of spins or orbitals brings, so the crystal may be unstable against one.", "The hull is built from a list of measured and predicted phases of these elements, in the same method. Most of those were relaxed by a learned potential and then loosely by DFT, which in a few left the potential's cell as it was.", "In our tests the cohesive energies of 22 transition metals missed by 0.4 eV per atom on average, and a compound carries its elements' errors in proportion.", "The states at the Fermi level are averaged over about 0.1 eV.", "A label such as Y1 counts that element's sites, in the structure's order.", "The formation energy is relative to hcp Y (ferromagnetic in r²SCAN, unlike the real metal; the moments lower that metal by about 40 meV per Y atom), ferromagnetic fcc Co (lower in r²SCAN than its usual form) and black As (not its usual form).", "r²SCAN puts the magnetic metals Cr, Fe and Co too low in energy beside many of their compounds, so one that has been made can seem unstable, most of all where that element is among its competing phases. In our tests, the formation energies of CoSb, Co₂P, Zr₂Co, HfCo₂, FeGe, FeSi and Cr₃Si lay about 0.1 to 0.2 eV per atom above measured ones, but those of Pt's alloys with Cr or Fe (CrPt₃, FePt, FePt₃ and Fe₃Pt) lay about as far below.", "r²SCAN can give a metal moments that are too large, or that the real one lacks, and can choose the wrong order."], "structure": {"cell": {"a": 8.134, "b": 13.775, "c": 7.959}, "sites": [["Y", "2a", 0, 0, 0], ["Y", "2b", 0, 0.5, 0.4699], ["Y", "4c", 0.2354, 0, 0.6431], ["Y", "4d", 0, 0.2062, 0.5925], ["Y", "4d", 0, 0.294, 0.1106], ["Y", "8e", 0.2334, 0.3786, 0.7757], ["Co", "2a", 0, 0, 0.3754], ["Co", "2b", 0, 0.5, 0.9371], ["As", "8e", 0.2479, 0.1672, 0.8968]], "relaxed_in": "r²SCAN", "before_relaxation": {"source": "a calculated one from the Alexandria database", "space_group": "P-62m", "cell": {"a": 7.974, "c": 4.014}, "sites": [["Y", "3f", 0.4089, 0, 0], ["Y", "3g", 0.7563, 0, 0.5], ["Co", "1a", 0, 0, 0], ["As", "2d", "1/3", "2/3", 0.5]]}}, "values": {"formation_energy_eV_per_atom": -0.746, "energy_above_hull_meV_per_atom": 87, "cohesive_energy_eV_per_atom": 4.66, "band_gap_eV": 0.0, "states_at_fermi_level_per_eV_per_atom": 0.45, "unenhanced_sommerfeld_coefficient_mJ_per_K2_per_mol_of_atoms": 1.05, "density_g_per_cm3": 5.53, "volume_Å3_per_atom": 24.77, "magnetic_order": "ferrimagnetic", "kind_of_order_is_decided_in_this_method": true, "net_moment_μB_per_formula_unit": 3.77, "dimensions_of_bonding": 3, "is_polar": true, "nearest_neighbours_Å": {"Y–Co": 2.71, "Y–As": 3.07}, "neighbours": {"Y1 and Y4": "1 Co at 2.99 to 3.32 Å, 4 As at 3.11 to 3.20 Å and 6 Y at 3.37 to 3.53 Å", "Y2": "4 As at 3.14 Å, 6 Y (2 at 3.38 and 4 at 3.51 Å) and 1 Co at 3.72 Å", "Y3 and Y6": "2 Co at 2.71 to 2.86 Å, 2 As at 3.07 to 3.09 Å and 8 Y at 3.34 to 3.57 Å", "Y5": "4 As (2 at 3.11 and 2 at 3.16 Å), 1 Co at 3.16 Å and 6 Y (2 at 3.47, 2 at 3.48 and 2 at 3.57 Å)", "Co1": "9 Y at 2.85 to 3.32 Å", "Co2": "9 Y (8 at 2.71 to 3.16 and 1 at 3.72 Å)", "As": "9 Y at 3.07 to 3.20 Å"}, "lowest_mixture_of_other_formulas": [{"formula": "YAs", "space_group": "Fm-3m", "share_of_atoms": 0.444, "formation_energy_eV_per_atom": -1.816, "structure_is_from": "the Materials Project"}, {"formula": "Y", "share_of_atoms": 0.333}, {"formula": "YCo", "space_group": "R-3m", "share_of_atoms": 0.222, "formation_energy_eV_per_atom": -0.116, "structure_is_from": "the Materials Project"}], "energy_above_that_mixture_meV_per_atom": 87}, "notes_on_the_results": {"notes": ["The crystal's relaxation began in space group P-62m with 9 atoms in the primitive cell, and didn't keep that symmetry.", "Through their 4 As, Y1, Y2, Y4 and Y5 each share edges with 8 Y, and corners with 16 Y (Y–As–Y 67 to 144°). Through their 2 As, Y3 and Y6 each share edges with 2 Y, and corners with 12 Y (Y–As–Y 67 to 144°). That count leaves out Co.", "Another structure of this formula, one built by analogy in space group P-62m, lies 1 meV per atom above the crystal, which counts as a tie, and has nearly the same volume.", "Against the structure on which the magnetic orders were first compared, the lowest one's relaxation shifts atoms by up to 0.31 Å."]}, "run_times": {"relaxation_and_ground_state": ["The learned potential PET-OMat, first guess at the structure, which DFT may not use (9 atoms): 7 s on 4 vCPUs (Intel Xeon).", "r²SCAN single point, 7 runs (9 atoms): from 11 s (225 k-points, light settings) to 79 s (432 k-points, spin-polarised, light settings) on 4 vCPUs (Intel Xeon), summing to 5.4 min.", "r²SCAN single point, 6 runs (spin-polarised): from 32 s (9 atoms, 588 k-points) to 4.8 min (36 atoms, 108 k-points, light settings) on 16 vCPUs, summing to 12 min.", "r²SCAN relaxation, 3 runs (spin-polarised): from 16 s (9 atoms, 225 k-points, 6 steps) to 84 s (18 atoms, 200 k-points, 6 steps) on 16 vCPUs (AMD EPYC), summing to 2.9 min.", "r²SCAN single point (18 atoms, 5×5×5 k-mesh, spin-polarised, light settings): 41 s on 16 vCPUs (Intel Xeon).", "r²SCAN single point with band energies, 2 runs (18 atoms, 200 k-points, spin-polarised): 3.1 min (bands at 23 k-points) and 3.6 min (bands at 102 k-points) on 16 vCPUs (Intel Xeon).", "Together these used 6.2 vCPU-hours."]}}